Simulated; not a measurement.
{"formula": "Mg5Au2Sn2", "space_group": "Cmce", "property": "electric field gradients and quadrupole couplings", "method": {"name": "r²SCAN", "program": "dft", "known_error": "These runs use's own PAW data, which differ from the ground state's."}, "notes": ["The gradients are for atoms at rest. Vzz is the tensor's principal value of largest size. A coupling is the size of eQVzz/h, for the isotope's tabulated quadrupole moment Q (Stone, IAEA, INDC(NDS)-0833, 2021). A site's number counts its element's sites in the structure's order.", "Spin–orbit coupling is left out, which can move the gradients at and beside Au and Sn. In our tests it moved some heavy elements' by next to nothing, and Bi's in Bi₂Se₃ by over half."], "caution": "Some of these results are doubtful; see the notes after them.", "structure": {"cell": {"a": 14.549, "b": 7.335, "c": 7.395}, "sites": [["Mg", "4a", 0, 0, 0], ["Mg", "16g", 0.1204, 0.1603, 0.3374], ["Au", "8f", 0, 0.1382, 0.6384], ["Sn", "8d", 0.2117, 0, 0]], "relaxed_in": "r²SCAN", "starting_structure": "a calculated one from the Alexandria database"}, "values": {"sites": {"Mg1": {"Vzz_1e21_V_per_m2": 0.88, "asymmetry": 0.16, "isotope": "25Mg", "quadrupole_coupling_size_MHz": 4.21, "highest_NQR_line_MHz": 1.26}, "Mg2": {"Vzz_1e21_V_per_m2": -0.74, "asymmetry": 0.45, "isotope": "25Mg", "quadrupole_coupling_size_MHz": 3.55, "highest_NQR_line_MHz": 1.03}, "Au": {"Vzz_1e21_V_per_m2": -16.3, "asymmetry": 0.35, "Vzz_axis": "towards a neighbouring Au", "isotope": "197Au", "quadrupole_coupling_size_MHz": 215, "highest_NQR_line_MHz": 110}, "Sn": {"Vzz_1e21_V_per_m2": 9.33, "asymmetry": 0.87}}}, "ground_state": {"method": "r²SCAN", "program": "dft", "energy_above_hull_meV_per_atom": 98, "magnetic_order": "none"}, "notes_on_the_results": {"notes": ["By Löwdin's projections in the DFT code, Au's d orbitals hold 9.84 electrons, and dxy + dx²−y² − (dxz + dyz)/2 − dz² is +0.02, with z along the axis of Vzz. These counts move charge from anions to cations, so they compare only between sites with like neighbours, and to about 0.03 electron. A positive imbalance makes Vzz more positive, but uneven p orbitals, which aren't counted, often outweigh it.", "The gradient at Au is less sure than the known error says. Those of linear gold(I) were 11 to 38% too small, and those of square-planar gold(III) up to 1.9 mm/s off, most of all where the measured one is near zero.", "At Mg1, Mg2 and Sn, a coarser mesh of k-points may change the gradient by up to a quarter, or by 0.04 × 10²¹ V/m² where it is small.", "Where the asymmetry is near 1, Vzz's sign and axis say little."]}, "run_times": {"this_property": ["r²SCAN single point with electric field gradients (18 atoms, 560 k-points): 4.0 min on 4 vCPUs (Intel Xeon).", "r²SCAN single point with electric field gradients on a coarser k-mesh as a check (18 atoms, 300 k-points): 88 s on 4 vCPUs (Intel Xeon).", "r²SCAN single point (18 atoms, 300 k-points): 31 s on 16 vCPUs (Intel Xeon).", "Together these used 30 vCPU-minutes."]}}